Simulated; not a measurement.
{"formula": "Ba7Zr(BO3)6", "space_group": "R-3", "property": "point defect", "of": {"defect": "Nb on Zr's site"}, "method": {"name": "r²SCAN supercell at one k-point, searched from several starting structures in PBEsol, relaxed in VASP, given its energies by single points in our DFT code, corrected for its size, and set against HSE06's band edges", "program": "VASP 6.6.1 for the supercells' structures, with our DFT code for their energies, our DFT code for the band edges and the permittivity, and pydefect 0.10.1 for the correction", "known_error": "Twenty donors' levels were 0.15 eV from measured ones on average, but the seven deeper than 0.1 eV were 0.4 off and the worst 1.4; formation energies were 0.5 eV off for Schottky and Frenkel pairs, nearly all in halides, and a like calculation of neutral oxygen vacancies was 0.8 eV off. All those tests but the oxygen vacancies' had VASP's energies for the supercells, and not our DFT code's. The cells weren't relaxed again in our DFT code, which would usually change the energies only slightly. A capture's relaxation and emission peak are more sensitive to that."}, "notes": ["Charges from +1 to −3 were calculated, in a supercell of 64 atoms whose images lie 10.0 Å apart. There, at one mean-value k-point, away from Γ, VASP relaxed 19 defect structures with PBEsol, and then, with r²SCAN, the best at each charge that the defect held. A relaxation stops, often at its first step in the second functional, once it is predicted to gain under 4 meV more in the first or 8 meV in the second, and that gain is counted. One that runs out of steps may have up to 50 meV left. The size correction (after Kumagai and Oba) uses a static permittivity of 12.1 to 12.5 by axis.", "Each charge's spin was chosen at a k-point that splits degenerate levels, and in PBEsol unless another came close there, so a higher one may be the true one. Only the nearest neighbours are listed, so longer bonds may be left out. HSE06 often makes so wide a gap too narrow, by a few tenths of an eV or, in the widest, by over 2 eV, so levels may lie further from one edge or both than is given, and one just inside the true gap may be missed. The edges' error also passes into the formation energies of charged states, and of those with a shallow or localised carrier.", "The remaining notes are on the crystal's structure and ground state.", "The gap in r²SCAN is typically 20 to 30% too narrow, by our tests."], "caution": "Some of these results are doubtful; see the notes after them.", "values": {"host_band_gap_eV": 5.74, "stable_charges": [1, 0, -1], "further_charges_may_be_stable": true, "transition_levels": [{"charges": "+1/0", "above_valence_band_eV": 3.46, "below_conduction_band_eV": 2.29}, {"charges": "0/-1", "above_valence_band_eV": 4.2, "below_conduction_band_eV": 1.54}], "formation_energy_with_fermi_level_at_valence_band_top_eV": {"+1": -3.2, "0": 0.26, "-1": 4.47}, "formation_energy_with_fermi_level_in_mid_gap_eV": -0.33, "growth_for_these_energies": {"favours_the_defect": "most", "chemical_potentials_from_elements_at_0_K_eV": {"Nb": -0.94, "Zr": -3.9}, "in_equilibrium_with": ["solid Ba₃(BO₃)₂ from our own calculations", "solid BaB₂O₄ from the Materials Project", "solid NbB from the Materials Project", "solid Ba₇Nb₆O₂₁ (structure by analogy)"]}, "unpaired_electrons": {"+1": 0, "0": 1, "-1": 2}, "capture_of_a_carrier": {"charge_before": 0, "captures": "hole", "zero_phonon_line_eV": 3.46, "relaxation_energy_eV": 1.16, "mean_phonon_energy_meV": 85, "huang_rhys_factor": 13.7, "classical_barrier_to_nonradiative_capture_eV": 1.13, "emission_peak_if_radiative_eV": 2.29, "emission_width_at_300_K_eV": 0.77}}, "structure": {"cell": {"a": 13.146, "c": 9.697}, "sites": [["Ba", "3a", 0, 0, 0], ["Ba", "18f", 0.0396, 0.4667, 0.309], ["Zr", "3b", 0, 0, 0.5], ["B", "18f", 0.0583, 0.1952, 0.248], ["O", "18f", -0.0032, 0.7459, 0.7961], ["O", "18f", 0.0382, 0.1495, 0.3839], ["O", "18f", 0.0443, 0.8656, 0.1677]], "relaxed_in": "r²SCAN", "starting_structure": "a guess, made by putting other elements into another crystal's structure, and relaxing or resizing it with learned potentials"}, "ground_state": {"method": "r²SCAN", "program": "our DFT code", "energy_above_hull_meV_per_atom": 0, "magnetic_order": "none"}, "notes_on_the_results": {"notes": ["Aligned by the mean electrostatic potential, HSE06's valence-band top lies 0.82 eV below r²SCAN's, and its conduction-band bottom 0.39 eV above r²SCAN's, whose gap is 4.53 eV with the supercell's settings. Unless it is said below, a deep level stays put while those edges move, so its depth changes by that edge's shift.", "The formation energies and levels are from single points in our DFT code with r²SCAN, at the same k-point, on the structures that VASP relaxed: the perfect cell's and the defect's at charges of +1, 0, −1, −2 and −3. The elements' energies are our DFT code's too, as the chemical potentials are. The structures, the spins, the orbitals that decide which states count and the relaxation that follows a capture are VASP's. So are r²SCAN's own gap and band edges above, and the energy by which the perfect crystal traps a carrier, which therefore compares only roughly with the energies here.", "At a charge of +1, it has 6 O at 2.01 Å, where Zr had 6 O at 2.10 Å. At a charge of 0, with one unpaired electron and 94% of the atoms' spin on one Nb, it has 6 O at 2.09 Å, where Zr had 6 O at 2.10 Å. At a charge of −1, with two unpaired electrons and 94% of the atoms' spin on one Nb, it has 6 O at 2.14 to 2.24 Å, where Zr had 6 O at 2.10 Å. At a charge of −3, with four unpaired electrons and 72% of the atoms' spin on one Nb, it has 6 O at 2.29 Å, where Zr had 6 O at 2.10 Å.", "At a charge of 0 the defect can capture a hole from the valence-band top, which frees 3.46 eV. The atoms then move, by 2.1 amu^½ Å in mass-weighted distance, and give 1.16 eV to phonons, so the emission peaks at 2.29 eV. Of that relaxation, 0.43 eV is the correction for the cell's size, mostly for the ions' polarisation beyond it. The motion and its forces are only those within the cell. By the forces that set off that motion, the phonons' mean energy is 85 meV, and so the Huang–Rhys factor is 14. That makes the band 0.74 eV wide at half its height in the cold, and 0.77 eV at 300 K. The two states' parabolas cross 1.1 eV up, which is the classical barrier to capture without light. Any error in HSE06's gap passes into these energies. Stiff modes rule the phonons' mean energy, so the Huang–Rhys factor is a lower bound. This isn't the light of a transition within Nb's own d or f shells, which wasn't calculated. The hole is taken from its band's edge, though by this method it first traps itself in this crystal, by 0.95 eV, which would lower the zero-phonon line by as much. In our tests in GaN, this method's emission peaks were 0.15 to 0.9 eV too low.", "Where Nb has a partly filled d or f shell, its levels are less sure, since r²SCAN misplaces such a shell. The spin isn't settled, since with two unpaired electrons the charge of −3 lies only about 0.01 eV higher than with four.", "At a charge of −3, but for the move of the conduction-band bottom to HSE06's, electrons are bound hardly more deeply than in the perfect crystal, if at all, and may lie on the host. So that charge isn't counted. Whether a charge more negative than −1 is stable isn't known, since that turns on an energy that this method can't give.", "These numbers aren't settled, and are only for information. With the Fermi level at the valence-band top, the formation energy came out at 9.96 eV at a charge of −2 and 14.57 eV at −3. Counted from the valence-band top, the runs put the level (−1/−3) at 5.05 eV.", "O₂ is taken as no richer than at 1000 K and 1 bar, and all else is at 0 K. With the Fermi level less than 3.20 eV above the valence-band top, or less than 1.28 eV below the conduction-band bottom, its energy is below zero, so it would form until it had pushed the Fermi level back."]}, "run_times": {"this_property": ["Our DFT code, r²SCAN single point (32 atoms, 3×3×3 k-mesh): 19 s on 4 vCPUs (Intel Xeon).", "Our DFT code, HSE06 single point with band energies (32 atoms, 3×3×3 k-mesh, bands at 1 k-point): 2.6 min on 16 vCPUs (AMD EPYC).", "Our DFT code, r²SCAN single point with band energies (32 atoms, 54 k-points, bands at 4 k-points): 10 s on 16 vCPUs (AMD EPYC).", "Our DFT code, r²SCAN DFPT Γ-point phonons, permittivity and Born charges with their ground state (32 atoms, 3×3×3 k-mesh, further k-points of its own for the field's response): 58 s on 16 vCPUs (AMD EPYC).", "pydefect, finite-size charge corrections, 23 runs: 2 to 3 s each on 4 vCPUs (AMD EPYC), summing to 59 s.", "Our DFT code, r²SCAN single point, 6 runs (64 atoms, 1 k-point): from 24 s (charged cell) to 2.1 min (spin-polarised) on 4 vCPUs (Intel Xeon), summing to 8.4 min.", "Its runs, timed or not, include those on the perfect crystal, and any on an element, but not those behind its hull of competing phases."]}}